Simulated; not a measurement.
{"formula": "EuCuScSe2S", "space_group": "Cmcm", "property": "effective masses", "method": {"name": "r²SCAN without spin–orbit coupling or phonons, as the bare bands' conductivity masses, averaged over each edge's carriers at 300 K", "program": "The DFT code and BoltzTraP2 26.3.1", "known_error": "Our tests don't cover masses that fail their checks, or that are from a gap under 0.1 eV."}, "notes": ["Carrier masses, by BoltzTraP2 on the DFT code's bands in r²SCAN without spin–orbit coupling, whose gap is 0.07 eV. They are averaged over the carriers in all of a band edge's valleys at 300 K, with one relaxation time. Below, k is in the reciprocal axes of the conventional cell. The figures in these notes are only a guide, and aren't given as values.", "Values are capped at 50 mₑ. A heavier mass is only rough, and the interpolation's noise can make it far too light.", "r²SCAN puts europium's filled 4f states too high, so the holes here may be theirs where a real crystal's aren't.", "The remaining notes are on the crystal's structure and ground state.", "r²SCAN can make the volume of a compound of divalent Eu 5% too small.", "r²SCAN puts europium's filled 4f states too high, so the real gap may be much wider than r²SCAN's.", "r²SCAN can choose the wrong magnetic order, or give one to a crystal that really has none."], "caution": "Some of these results are doubtful; see the notes after them.", "structure": {"cell": {"a": 3.912, "b": 13.081, "c": 9.868}, "sites": [["Eu", "4c", 0, 0.2599, 0.25], ["Cu", "4c", 0, 0.5238, 0.25], ["Sc", "4a", 0, 0, 0], ["Se", "8f", 0, 0.3609, 0.558], ["S", "4c", 0, 0.9286, 0.25]], "relaxed_in": "r²SCAN", "starting_structure": "a calculated one from the Open Quantum Materials Database"}, "values": {"electron_mass_mₑ": null, "hole_mass_mₑ": null}, "ground_state": {"method": "r²SCAN", "program": "dft", "energy_above_hull_meV_per_atom": 0, "magnetic_order": "ferromagnetic", "kind_of_order_is_decided_in_this_method": false}, "notes_on_the_results": {"notes": ["Electrons, whose edge lies at the zone-boundary point k = (0, 1, 0): 0.44 mₑ along a, 0.97 along b and 1.18 along c, with a harmonic mean of 0.72. Their density-of-states mass, that of one band with both spins which would hold as many carriers as all their valleys do, is 0.50 mₑ. At the edge's own wavevector, the next band of its spin lies 0.48 eV higher. Among the states within 0.1 eV of the edge, that vertical distance falls to about 0.27 eV. The other spin's edge lies about 0.08 eV higher.", "Holes, whose edge lies at a point near k = (0.3, 0, 0.33): 46.8 mₑ along c, 51 along a and 51 along b, with a harmonic mean of 49.6. Their density-of-states mass, that of one band with both spins which would hold as many carriers as all their valleys do, is 29.4 mₑ. At the edge's own wavevector, the next band of its spin lies 0.03 eV lower. Among the states within 0.1 eV of the edge, that vertical distance falls to zero. The other spin's edge lies about 0.91 eV lower.", "The interpolation failed our checks on a uniform k-mesh of 288 points, so these masses are from one of 600, with any finer points near the band edges.", "With a gap under 0.1 eV the masses are unsure, since a slight error in the levels could close it, or change a light mass greatly.", "The remaining notes are on the crystal's structure and ground state.", "The magnetic order is undecided, since the lowest states are too close to rank with confidence."]}, "run_times": {"this_property": ["r²SCAN single point with band energies, 11 runs (12 atoms, 432 k-points, spin-polarised): from 19 s (bands at 165 k-points) to 86 s (bands at 66 k-points) on 16 vCPUs, summing to 9.5 min.", "BoltzTraP2, band interpolation and Boltzmann transport, 2 runs (12 atoms, 18 bands): 11 s (332 irreducible k-points) and 14 s (864 irreducible k-points) on 4 vCPUs (Intel Xeon).", "Together these used 2.6 vCPU-hours."]}}